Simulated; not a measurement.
{"formula": "KMnBrCl2", "space_group": "P4/mmm", "property": "band gap", "method": {"name": "HSE06, without phonons or spin–orbit coupling", "program": "dft"}, "notes": ["Whether the gap is direct is judged in the zone of the magnetic cell, which is twice as large as the crystal's primitive cell and folds its bands.", "Excitations within a partly filled d shell can absorb light far below this gap.", "The remaining notes are on the crystal's structure and ground state.", "r²SCAN+U+rVV10 can choose the wrong magnetic order, or give one to a crystal that really has none."], "structure": {"cell": {"a": 4.992, "c": 5.357}, "sites": [["K", "1a", 0, 0, 0], ["Mn", "1d", 0.5, 0.5, 0.5], ["Br", "1c", 0.5, 0.5, 0], ["Cl", "2e", 0, 0.5, 0.5]], "relaxed_in": "r²SCAN+U+rVV10 (U = 1.7 eV on Mn)", "starting_structure": "a calculated one from the Alexandria database"}, "values": {"band_gap_eV": 5.03, "gap_type": "indirect", "least_direct_gap_eV": 5.24, "sizes_of_the_largest_moments_within_atomic_spheres_μB": {"Mn": 4.44}}, "ground_state": {"method": "r²SCAN+U+rVV10", "program": "dft", "energy_above_hull_meV_per_atom": 40, "band_gap_eV": 4.4, "magnetic_order": "antiferromagnetic"}, "notes_on_the_results": {"on_the_method": {"known_error": "We have no test on such salts of divalent manganese, and in our tests on ten ionic halides without moments, to which it gave 4 to 6 eV, HSE06 was 1.1 to 2.6 eV narrower than the measured band gap."}}, "run_times": {"this_property": ["HSE06 single point with band energies (10 atoms, 3×3×3 k-mesh, bands at 7 k-points, spin-polarised): 21 s on 16 vCPUs (Intel Xeon)."]}}